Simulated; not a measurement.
{"formula": "HfPdGa", "space_group": "P6_3/mmc", "property": "Bader charges", "method": {"name": "r²SCAN, with Bader's analysis of the density", "program": "our DFT code", "known_error": "In our tests on over 100 crystals, our DFT code's and VASP's mean charges of an element differed by 0.01 e in the median, and by about 0.3 e at most, in perchlorates, where our DFT code's match a calculation with all the electrons."}, "notes": ["A Bader charge is not an oxidation state: in a salt it's usually smaller, and in an alloy it also counts how the atoms share the space.", "Our own script averages the atoms' charges, and gives any maximum of the density on a bond between two like atoms of a non-metal or metalloid to those atoms.", "Electrons between the atoms, as in an electride, count as an atom's unless the density has a maximum there.", "The values leave out spin–orbit coupling."], "caution": "The crystal's structure or ground state is in some doubt; see the notes after the results.", "structure": {"cell": {"a": 4.447, "c": 5.883}, "sites": [["Hf", "2a", 0, 0, 0], ["Pd", "2c", "1/3", "2/3", 0.25], ["Ga", "2d", "1/3", "2/3", 0.75]], "relaxed_in": "r²SCAN", "starting_structure": "a calculated one from the Alexandria database"}, "values": {"mean_charges_e": {"Hf": 1.45, "Pd": -1.21, "Ga": -0.24}, "mean_basin_volumes_Å3": {"Hf": 14.3, "Pd": 20.2, "Ga": 15.8}}, "ground_state": {"method": "r²SCAN", "program": "our DFT code", "energy_above_hull_meV_per_atom": 54, "magnetic_order": "antiferromagnetic", "kind_of_order_is_decided_in_this_method": false}, "notes_on_the_results": {"notes": ["The remaining notes are on the crystal's structure and ground state.", "The crystal lies 54 meV per atom above another structure of this formula, one built by analogy with a form of HfPdGe, in space group P2_1/m.", "Another structure of this formula, a measured one (COD 8102958) in space group P-62c, lies 49 meV per atom below the crystal.", "The magnetic order is undecided, since the lowest states are too close to rank with confidence. Only some starts reach its moments, and DFT often gives such a metal moments that the real one lacks, so this one's may not be real."]}, "run_times": {"this_property": ["Our DFT code, r²SCAN single point with Bader charges, 2 runs (12 atoms, 864 k-points, spin-polarised): 2.6 to 5.0 min each on 16 vCPUs (Intel Xeon)."]}}